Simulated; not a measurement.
{"title": "I₂ breaking the Ge–Ge chain bond of (*Ge)(*GeH)GeI₂, on Ge(110), with one H on each top Ge atom (after 1 HI)", "sort": "cleavage of a chain bond", "process": "chemical etching, by neutral molecules or atoms in a vacuum, with no ions, light or solvent", "equation": "(*Ge)(*GeH)GeI₂ + I₂(g) → (*Ge)GeI₃ + *GeHI", "notation": "A star marks an atom that is bound to the rest of the solid, a dot a dangling bond, and (g) one molecule or atom in the gas.", "surface": "Ge(110), with one H on each top Ge atom. On the reacting Ge atom, I took the place of H. The surface had already been through (*Ge)(*GeH)₂GeI + HI(g) → (*Ge)(*GeH)GeI₂ + *GeH₂. Each earlier step gave the lowest such product that a search found, whatever its barrier.", "molecules": ["I₂, iodine"], "series": [{"series": "A molecule breaks one of a surface atom's bonds (the proton's relay: none; the surface: Ge(110), with one H on each top Ge atom; the site: 1; the bond: to *GeH (a chain bond); the atom's end groups: I₂; the atom's bonds to the solid: 2; the earlier steps: 1 × HI)", "what_changes": "the etchant", "here": "I₂"}, {"series": "A molecule breaks one of a surface atom's bonds (the etchant: I₂; the proton's relay: none; the surface: Ge(110), with one H on each top Ge atom; the site: 1; the atom's end groups: I₂; the atom's bonds to the solid: 2; the earlier steps: 1 × HI; the kind of bond: one to the solid)", "what_changes": "the bond", "here": "to *GeH (a chain bond)"}, {"series": "A molecule breaks one of a surface atom's bonds (the etchant: I₂; the proton's relay: none; the atom's end groups: I₂; the atom's bonds to the solid: 2; the earlier steps: 1 × HI; the kind of bond: one to the solid)", "what_changes": "the surface and its site, and where an atom has unlike bonds the one that breaks", "here": "Ge(110), with one H on each top Ge atom; site 1; (*Ge)(*GeH)GeI₂; bond to *GeH (a chain bond)"}, {"series": "A molecule breaks one of a surface atom's bonds (the etchant: I₂; the proton's relay: none; the surface: Ge(110), with one H on each top Ge atom; the site: 1; the atom's end groups at first: I; the kind of bond: one to the solid; the earlier steps' gas: HI)", "what_changes": "the number of earlier steps on that atom, and where an atom has unlike bonds the one that breaks", "here": "1, (*Ge)(*GeH)GeI₂, bond to *GeH (a chain bond)"}, {"series": "A molecule breaks one of a surface atom's bonds (the etchant: X₂; the proton's relay: none; the surface: Ge(110), with one H on each top Ge atom; the site: 1; the bond: to *GeH (a chain bond); the atom's end groups: X₂; the atom's bonds to the solid: 2; the earlier steps: 1 × HX)", "what_changes": "the halogen X", "here": "I"}], "method": {"slab": "The slab was cut from the bulk crystal, with 5 atomic layers and an H-capped back. The lowest layer and its H are held. For this record DFT relaxed all but the 24 held atoms of the slab's 86 (Ge₆₀H₂₄I₂), in a periodic cell of 12.00 by 11.31 Å at 90° (1.36 nm²) that is 25 Å high.", "dft": "Plane-wave PAW DFT, with a cutoff of 510 eV (around which the plane waves fade out), a 2×2 mesh of k-points shifted from Γ by 0.5 and 0.5 of a step, Gaussian smearing of 0.01 eV and a dipole correction. Each gas is one molecule in a box, at the same cutoff. Structures were converged on r²SCAN+rVV10's own forces, to 0.03 eV/Å unless a doubt says otherwise, by our optimiser, in which a learned potential only chooses the next point. Each energy is then a single point with a search for lower electronic states, magnetic ones included. The values in HSE06-D3(BJ), rev-vdW-DF2 and RPBE are such single points on r²SCAN+rVV10's structures, and not those methods' own minima or saddles. RPBE has no dispersion term, so can put a state that dispersion binds, as it does a large adsorbed molecule, far too high.", "search": "Paths were searched with the potential PET-MAD (PET-MAD-S 1.6, learned from r²SCAN without spin), with D3(BJ) added. From 1 choice of reacting atoms it relaxed 80 poses with the bonds half made, tried to climb from 16 of them to saddles, and drove the bonds from 26 other starts, and found 0 paths. A path, or another reaction altogether, may exist. Beside those counts, a second search from 40 new starts, with another learned potential, offered DFT no further path. Paths that begin after some other reaction were refused. That was so for 3 of the first search's tries, so another reaction may come first. Products with no other broken bond were also sought from every side of the bond. A further try sought open lines along which to lead the etchant to the bond, but none looked promising in PET-MAD, so DFT followed none.", "zero_point_terms": "They are harmonic, from the vibrations of 11 atoms at and around the reacting bonds, with all the others held."}, "known_errors": ["Where 17 saddles from the same search were set against experiments, mostly for small molecules on silicon and metals, r²SCAN+rVV10's energy from the gas was off by 0.38 eV on average (70% of their mean size), and too low in 16. Against seven measured activation energies of eliminations from silanes, halodisilanes and germanes in the gas, r²SCAN+rVV10 with zero-point terms was off by 0.18 eV on average (8%), and missed our mark on the changes between like reactions (0.28 eV off, or about 100% of their mean size). On those molecules ωB97M-V (7%) and CCSD(T) (5%) met our marks. The highest step of one atom's removal didn't predict the measured activation energies of eight whole etches of Si and SiO₂, and missed our mark. Three of those, all by halogens or their atoms, had a stage for which no path to a stable product was found, and the other five were off by 0.8 eV on average (about 80%).", "In a random 44 steps with a whole barrier, a harder search from another seed moved that by a mean 0.04 eV (3%), and lowered no highest saddle by over 0.05 eV, but in two it found only a barrier 0.3 or 0.5 eV (5 or 48%) higher. Of eight with a partial or stray path, it lowered one by 1.05 eV (75% of those barriers' mean). Of 11 with no barrier, it gave a saddle in one. ", "Energies are electronic ones, extrapolated to no smearing, with no zero-point, thermal or entropy terms and no spin–orbit coupling. They hold for this slab and coverage, and the slab's size wasn't varied for this case.", "A surface that earlier steps prepared may not be in its lowest form. ", "An earlier step can leave the site far uphill, by up to 4 eV on diamond and SiC and about 1 eV on H-ended (110) faces of Si and Ge. The next step can relieve that strain, which may then be half or more of its reaction energy."], "doubts": ["In this step both of the molecule's halves form new bonds. A step in which one atom is taken and the rest escapes as a radical wasn't searched, and may be easier.", "Some of these results are doubtful; see the notes after them."], "reacting_bonds": {"mechanism_searched": "The reacting Ge atom gains I, and the Ge atom from which it parts gains I.", "where_the_product's_search_began": "directly", "bonds_to_form": ["Ge49–I87", "Ge57–I88"], "bonds_to_break": ["I87–I88", "Ge49–Ge57"]}, "outcome": "No path for this step was found, so the barrier is unknown. The search ended thus: “The search with the potential found no path.” The product is the lowest that a separate search with the potential found, relaxed by DFT.", "values": [{"quantity": "barrier", "definition": "No path was found.", "eV": null}, {"quantity": "reaction energy, with further reactions", "definition": "The energy of the surface after the step less that of the reactants apart. It's negative where the step releases energy. It isn't that of the equation as written, since other bonds have changed too (in the surface after the step, Ge45–Ge49 parted).", "eV": {"r²SCAN+rVV10": -1.43, "HSE06-D3(BJ)": -1.48, "rev-vdW-DF2": -1.54, "RPBE": -1.05}, "agreement": "The slab's 3 methods with dispersion agree on the sign, and span 0.11 eV, or 8% of r²SCAN+rVV10's value. RPBE, without dispersion, has the same sign as r²SCAN+rVV10.", "zero_point_term_to_add_eV": {"r²SCAN+rVV10": -0.05}}], "states": {"about": "All of these are r²SCAN+rVV10's, unless a key names another method. An atom's number is its place in the cell, and a bonded neighbour is any atom within about 1.3 times the sum of the covalent radii, which at a saddle can be a mere contact. Energies count from the surface before the step, with any arriving gas far away. Stiff vibrations are the harmonic ones above 1300 cm⁻¹, of the atoms around the reacting bonds alone. Bader's charges are left out where their basins were doubtful, and on a slab with covalent bonds between like atoms, where their signs can mislead. Löwdin's are on another scale, and are too positive by the electrons that their orbitals miss, as their mean shows. A slab's gap and edges are those of the whole thin slab at its k-points, surface states and underside included, so they aren't the material's own. Those points omit Γ, so they can overstate even the slab's gap, and serve only to compare states. Where a molecule has no bound empty level, its LUMO is a state of its box. The dipole is the whole cell's, and is positive where its positive end is on top.", "in_order": [{"state": "the surface before the step", "is": "a minimum", "lengths_Å": {"Ge49–Ge57": 2.49}, "stiff_vibrations_per_cm": [2051, 2119], "bonded_neighbours_Å": {"Ge49": "Ge57 2.49, Ge45 2.67, I85 2.61, I84 2.68", "Ge57": "H80 1.54, Ge51 2.44, Ge40 2.48, Ge49 2.49"}, "loewdin_charges_e": {"Ge49": 0.22, "Ge57": 0.1, "mean of all atoms": 0.03}, "gap_eV": {"r²SCAN+rVV10": 1.12, "HSE06-D3(BJ)": 1.51}, "band_edges_from_the_vacuum_eV": {"r²SCAN+rVV10": {"highest_filled": -5.38, "lowest_empty": -4.26}, "HSE06-D3(BJ)": {"highest_filled": -5.57, "lowest_empty": -4.06}}, "dipole_e_Å": -0.34}, {"state": "the arriving gas", "is": "a molecule of I₂", "lengths_Å": {"I87–I88": 2.67}, "bonded_neighbours_Å": {"I87": "I88 2.67", "I88": "I87 2.67"}, "loewdin_charges_e": {"I87": 0.04, "I88": 0.04, "mean of all atoms": 0.04}, "homo_lumo_gap_eV": {"r²SCAN+rVV10": 2.19, "HSE06-D3(BJ)": 2.99}}, {"state": "the surface after the step", "is": "a minimum", "energy_eV": -1.43, "lengths_Å": {"Ge49–I87": 2.65, "Ge57–I88": 2.51, "I87–I88": 4.3, "Ge49–Ge57": 4.53}, "stiff_vibrations_per_cm": [2056], "bonded_neighbours_Å": {"Ge49": "I84 2.65, I87 2.65, I85 2.67", "Ge57": "H80 1.67, Ge51 2.41, Ge40 2.44, I88 2.51", "I87": "Ge49 2.65", "I88": "Ge57 2.51"}, "loewdin_charges_e": {"Ge49": 0.06, "Ge57": 0.23, "I87": -0.19, "I88": 0.01, "mean of all atoms": 0.03}, "gap_eV": {"r²SCAN+rVV10": 0.29, "HSE06-D3(BJ)": 0.53}, "band_edges_from_the_vacuum_eV": {"r²SCAN+rVV10": {"highest_filled": -6.25, "lowest_empty": -5.96}, "HSE06-D3(BJ)": {"highest_filled": -6.5, "lowest_empty": -5.97}}, "dipole_e_Å": -1.3, "other_bonds_since_the_reactants": "Ge45–Ge49 parted"}]}, "structures": {"about": "Positions in Å of the reacting groups and the atoms that hold them, with the vacuum along +z. The minima and saddles are r²SCAN+rVV10's. The slab is periodic in its plane, so two bonded atoms may be printed a cell apart.", "the surface before the step": "Ge40 7.96 4.18 13.27; Ge45 6.07 -0.08 13.49; Ge49 6.56 0.98 15.89; Ge51 10.16 1.48 15.12; Ge57 8.13 2.83 15.35; H80 8.29 3.78 16.55; I84 8.13 -0.02 17.82; I85 4.66 1.00 17.67", "the surface after the step": "Ge40 7.94 4.26 13.17; Ge45 6.10 -0.07 13.16; Ge49 6.11 -0.64 17.54; Ge51 10.01 1.32 15.16; Ge57 7.95 2.55 14.90; H80 6.84 1.40 14.39; I84 8.30 -0.03 18.90; I85 5.64 -2.95 18.78; I87 4.25 0.88 18.66; I88 7.26 3.53 17.10"}, "notes_on_the_results": {"doubts": ["By the surface after the step, Ge45–Ge49 parted too. The equation doesn't show that, and the energies include it."]}, "run_times": ["r²SCAN+rVV10 relaxation, with the learned potential PET-MAD choosing the steps, 7 runs (84 to 88 atoms): 80 to 324 s each on 16 vCPUs (AMD EPYC, Intel Xeon).", "r²SCAN+rVV10 single point, with a search for lower electronic states, 7 runs (84 to 88 atoms): 170 to 368 s each on 16 vCPUs (AMD EPYC 9755, Intel Xeon, Intel Xeon 6975P-C).", "search for the lowest product with the learned potential PET-MAD and D3(BJ), 3 runs (86 to 88 atoms): 214 to 246 s each on 16 vCPUs (AMD EPYC, Intel Xeon).", "r²SCAN+rVV10 relaxation of a molecule in the DFT code, with the learned potential PET-MAD choosing the steps, 2 runs (2 atoms): 13 s each on 8 vCPUs (AMD EPYC).", "r²SCAN+rVV10 single point of a molecule in the DFT code, with a search for lower electronic states, 2 runs (2 atoms): 11 to 13 s each on 8 vCPUs (AMD EPYC).", "relaxations with the learned potential PET-MAD and D3(BJ) (86 atoms): 168 s on 8 vCPUs (AMD EPYC).", "search for the step's paths with the learned potential PET-MAD and D3(BJ), 2 runs (88 atoms): 3,102 to 3,451 s each on 16 vCPUs (Intel Xeon).", "starts for a second search with the learned potential PET-MAD and D3(BJ), 2 runs (88 atoms): 289 to 324 s each on 8 vCPUs (AMD EPYC).", "searches for saddles and their ends with a learned potential, and not DFT, 2 runs (88 atoms): 175 to 235 s each on one shared H100.", "rev-vdW-DF2 single point of a molecule in the DFT code, with a search for lower electronic states (2 atoms): 9 s on 8 vCPUs (AMD EPYC).", "RPBE single point of a molecule in the DFT code, with a search for lower electronic states (2 atoms): 6 s on 8 vCPUs (AMD EPYC).", "HSE06-D3(BJ) single point of a molecule in the DFT code, with a search for lower electronic states (2 atoms): 19 s on 8 vCPUs (AMD EPYC 9755).", "rev-vdW-DF2 single point, with a search for lower electronic states, 4 runs (86 to 88 atoms): 124 to 244 s each on 16 vCPUs (AMD EPYC, Intel Xeon).", "RPBE single point, with a search for lower electronic states, 4 runs (86 to 88 atoms): 198 to 276 s each on 16 vCPUs (Intel Xeon).", "HSE06-D3(BJ) single point, with a search for lower electronic states, 4 runs (86 to 88 atoms): 25 to 36 s each on one H100.", "r²SCAN+rVV10 force constants by finite differences in the DFT code, 4 runs (86 to 88 atoms): 833 to 1,459 s each on 16 vCPUs (AMD EPYC, Intel Xeon).", "r²SCAN+rVV10 force constants by finite differences in the DFT code (2 atoms): 20 s on 8 vCPUs (AMD EPYC).", "search for open lines to the bond with the learned potential PET-MAD and D3(BJ) (88 atoms): 549 s on 16 vCPUs (AMD EPYC).", "search for an intact product with the learned potential PET-MAD and D3(BJ) (88 atoms): 596 s on 16 vCPUs (AMD EPYC)."]}